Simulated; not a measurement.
{"material": "amorphous Ge₂₅In₁₆Sb₁₁Se₄₈", "family": "infrared chalcogenide glasses", "design": {"base": "Se", "second": "Ge", "second_percent": 25, "third": "In", "third_percent": 16, "fourth": "Sb", "fourth_percent": 11}, "nominal_atomic_percent": {"Ge": 25.0, "In": 16.0, "Sb": 11.0, "Se": 48.0}, "method": "A learned potential (a NEP) cooled 6 melts of about 100 atoms (starting temperature 1200 K) at 0.7 K/ps, under 0.3 GPa, and another, PET-MAD, annealed them. r²SCAN+rVV10 then relaxed each glass's atoms and volume at 0 K. The melts were cooled under a load, which was chosen to bring six trial glasses near their measured densities. So fast a quench leaves more disorder than a real glass has, and the composition may really crystallise or unmix. The cells were relaxed in r²SCAN+rVV10 at one k-point, without spin, first by VASP and then more tightly by our DFT code, which moved a cell's atoms by up to 0.78 Å. The density, the neighbours, the spectrum and HSE06's levels are our DFT code's, of the cells as it left them. The moduli, the formation energy and any dielectric constant are VASP's, of the cells as VASP had left them. A cell counts as relaxed if no force is over 0.15 eV/Å. A learned potential proposes how the ions follow a strain or a field, and directions in which it slides are pinned. That can leave one cell's modulus a fifth too high. The moduli are Voigt's averages, an upper bound. Neighbours are counted within 0.4 Å of the sum of their covalent radii but not across four-membered rings, and their means are over the atoms. The mean bond length averages each kind of bond's median. The formation energy is from the elements' crystals and molecules, whose runs had their own cutoff and k-meshes, with no correction. The electrons' responses are plain r²SCAN's. The spectrum is our DFT code's, of independent electrons on a 2×2×2 mesh, with the empty bands raised by HSE06's shift. Tauc's line is fitted where α is 100,000 to 400,000 per cm. The index is at 1550 nm, from that spectrum alone. The index leaves out the defects' absorption, below the Tauc gap or under 0.25 eV in r²SCAN. From that cut up to the foot of the range of Tauc's fit, or to 0.2 eV above the cut if that is higher, ε₂ is capped by a curve of Tauc's form, (1 − cut/E)², which is scaled to meet the spectrum there, so that ε₂ falls to zero with no step. That shape is a choice. The index's standard error holds the cut and the cap still. A nearly gapless cell's index can be a fifth from the others'. In plain r²SCAN the mean gap of the cells is 0.57 eV at Γ, but 0.41 eV on the spectrum's mesh, so a gap at Γ can overstate a cell's band gap.", "check_against_measurements": {"summary": "Against measurements on chalcogenide films and glasses, this method's mean error, and its root-mean-square error in a change, were: density 3% low and 4% (32 cases, and 1 with no value); Young's modulus 14% low and 20% (32 cases); index 7% high and 11% (18 cases); dielectric constant κ 4% high and 24% (8 cases, and 2 with no value); Tauc gap 22% low and 29% (27 cases). Over amorphous materials of all sorts, they were 1% high and 2% for 50 bond lengths, and 1% high and 13% for 53 coordination numbers. Between like materials the Tauc gap did no better than predicting no change. There were too few cases to judge dielectric constant κ. No formation energy or thermal conductivity was compared. The check didn't have the cap on the spectrum, or our DFT code's relaxation, spectra and levels, so the errors with those are untested.", "properties": {"density": {"bar": "met", "least_change_taken_as_resolved": "10%"}, "Young's modulus": {"bar": "missed, with an error in a change of 20%, against a bar of 13% and 44% for predicting no change", "least_change_taken_as_resolved": "22%"}, "refractive index": {"bar": "missed, with an error in a change of 11%, against a bar of 3.5% and 22% for predicting no change", "least_change_taken_as_resolved": "13%"}, "mean bond length": {"bar": "missed, with an error in a change of 2.7% among films, against a bar of 2% and 22% for predicting no change", "least_change_taken_as_resolved": "4%"}, "mean coordination number": {"bar": "missed, with an error in a change of 13% (15% among films), against a bar of 10% and 69% for predicting no change", "least_change_taken_as_resolved": "17%"}}, "failed": {"Tauc gap, between like materials": "an error in a change of 29%, against a bar of 9% and 24% for predicting no change"}}, "density_g_per_cm3": {"mean": 5.323, "standard_error": 0.053, "cells": 6}, "youngs_modulus_gpa": null, "refractive_index": null, "tauc_gap_ev": {"mean": 0.705, "standard_error": 0.106, "cells": 6}, "mean_coordination": {"mean": 3.28, "standard_error": 0.018, "cells": 6}, "mean_bond_length_angstrom": {"mean": 2.633, "standard_error": 0.005, "cells": 6}, "formation_energy_ev_per_atom": {"mean": -0.255, "standard_error": 0.002, "cells": 6}, "reuss_lower_bound_on_youngs_modulus_gpa": null, "neighbours": {"Ge": {"Ge": {"number": 0.8, "median_distance_angstrom": 2.559}, "In": {"number": 0.087, "median_distance_angstrom": 2.71}, "Sb": {"number": 0.393, "median_distance_angstrom": 2.704}, "Se": {"number": 2.273, "median_distance_angstrom": 2.497}}, "In": {"Ge": {"number": 0.135, "median_distance_angstrom": 2.71}, "In": {"number": 0.042, "median_distance_angstrom": 2.958}, "Sb": {"number": 0.219, "median_distance_angstrom": 2.934}, "Se": {"number": 3.958, "median_distance_angstrom": 2.697}}, "Sb": {"Ge": {"number": 0.894, "median_distance_angstrom": 2.704}, "In": {"number": 0.318, "median_distance_angstrom": 2.934}, "Sb": {"number": 0.939, "median_distance_angstrom": 2.905}, "Se": {"number": 1.167, "median_distance_angstrom": 2.709}}, "Se": {"Ge": {"number": 1.184, "median_distance_angstrom": 2.497}, "In": {"number": 1.319, "median_distance_angstrom": 2.697}, "Sb": {"number": 0.267, "median_distance_angstrom": 2.709}}}, "spectrum": {"note": "Near and below the gap it includes the defect states that so fast a quench leaves. There one cell's transition can dominate, and so coarse a mesh can exaggerate it.", "photon_energy_ev": [0.2, 0.7, 1.2, 1.7, 2.2, 2.7, 3.2, 3.7], "epsilon_2": [0.0, 1.739, 4.24, 6.266, 8.731, 10.475, 11.709, 12.357]}, "each_cells_hse06_gap_between_levels_at_gamma_ev": [0.727, 1.022, 0.66, 0.483, 0.945, 1.006], "hse06_shift_of_the_spectrum_ev": 0.297, "each_cells_refractive_index": [4.206, 3.346, null, null, 3.67, 3.591], "notes_on_the_results": {"why_null": "Values of refractive_index and each_cells_refractive_index that aren't known to be sound are left out. Values of youngs_modulus_gpa and reuss_lower_bound_on_youngs_modulus_gpa that aren't known to be sound are left out.", "remarks": ["Cell 1 gave no response to a field. As VASP had left it, its ε∞ was very uneven or far too large, as a level in the gap can make it, and is left out.", "Cell 3 gave no response to a field. As VASP had left it, its gap in r²SCAN is under 0.25 eV on the spectrum's finer mesh, which is too narrow for a finite field, and its response is left out.", "Cell 4 gave no response to a field. As VASP had left it, its gap in r²SCAN is under 0.25 eV on the spectrum's finer mesh, which is too narrow for a finite field, and its response is left out.", "HSE06's highest filled and lowest empty levels at Γ may be a defect's.", "HSE06's shift is how much further apart it puts the six levels on each side of the gap, on average, than r²SCAN does.", "Tauc's line is fitted to the cells' mean r²SCAN spectrum of independent electrons, raised by HSE06's shift, where α is 100,000 to 400,000 cm⁻¹.", "The cells that have a spectrum have a mean density of 5.323 g/cm³."]}, "run_times": ["melt and quench on a learned NEP in LAMMPS, and an anneal on PET-MAD-S 1.6, 6 runs (96 to 104 atoms): 774 to 1,255 s each on 4 vCPUs (AMD EPYC, Intel Xeon).", "r²SCAN+rVV10 relaxation in our DFT code, 6 runs (96 to 104 atoms): 67 to 291 s each on 8 vCPUs (AMD EPYC).", "r²SCAN optical spectrum and HSE06 levels in our DFT code, 6 runs (96 to 104 atoms): 93 to 180 s each on 16 vCPUs (AMD EPYC)."]}